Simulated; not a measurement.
{"formula": "SrIr4Ga2Ge4", "space_group": "I-42m", "property": "effective masses", "method": {"name": "r²SCAN without spin–orbit coupling or phonons, as the bare bands' conductivity masses, averaged over each edge's carriers at 300 K", "program": "The DFT code and BoltzTraP2 26.3.1", "known_error": "In our tests against HSE06 with spin–orbit coupling, r²SCAN's mean masses were 8% off for the electrons of 12 semiconductors and 13% off for the holes of nine, which were mostly too light."}, "notes": ["A carrier's mass is the harmonic mean over directions.", "The distance to the next band is the least at one k-point, among the states within 0.1 eV of the edge.", "Spin–orbit coupling on its heavy atoms can change the masses markedly.", "Coordinates of k are in the reciprocal axes of the conventional cell.", "The remaining notes are on the crystal's structure and ground state.", "In an intermetallic compound, boride, carbide or silicide of a transition metal, the gap in r²SCAN can be too wide as well as too narrow.", "With spin–orbit coupling a gap in r²SCAN is usually too narrow, so it needn't be nearer the real one than the gap without."], "structure": {"cell": {"a": 6.685, "c": 8.933}, "sites": [["Sr", "2a", 0, 0, 0], ["Ir", "8i", 0.1668, 0.1668, 0.4066], ["Ga", "4c", 0, 0.5, 0], ["Ge", "8i", 0.1823, 0.1823, 0.6947]], "relaxed_in": "r²SCAN", "starting_structure": "a calculated one, made by putting other elements into a structure from the Materials Project or the Crystallography Open Database and relaxing it with the learned potential PET-OMat"}, "values": {"electron_mass_mₑ": 0.66, "electron_masses_by_direction_mₑ": {"in the ab plane": 0.7, "along c": 0.59}, "electron_density_of_states_mass_mₑ": 2.2, "effective_density_of_conduction_states_at_300_K_per_cm3": 8.3e+19, "conduction_bottom_at": "Γ", "distance_to_the_next_conduction_band_eV": 0.0, "hole_mass_mₑ": 0.35, "hole_masses_by_direction_mₑ": {"in the ab plane": 0.47, "along c": 0.24}, "hole_density_of_states_mass_mₑ": 0.56, "effective_density_of_valence_states_at_300_K_per_cm3": 1e+19, "valence_top_at": "zone-boundary point k = (0.5, 0.5, 0)", "distance_to_the_next_valence_band_eV": 0.66}, "ground_state": {"method": "r²SCAN", "program": "dft", "energy_above_hull_meV_per_atom": 0, "magnetic_order": "none"}, "notes_on_the_results": {"notes": ["Two bands meet at the conduction bottom, to within 5 meV."]}, "run_times": {"this_property": ["r²SCAN single point with band energies, 2 runs (11 atoms, 5×5×5 k-mesh): 9 s (bands at 1 k-point) and 22 s (bands at 40 k-points) on 4 vCPUs (AMD EPYC).", "r²SCAN single point with band energies, 5 runs (11 atoms, 5×5×5 k-mesh): from 13 s (bands at 320 k-points) to 30 s (bands at 258 k-points) on 16 vCPUs (AMD EPYC), summing to 1.9 min.", "BoltzTraP2, band interpolation and Boltzmann transport (11 atoms, 3 bands, 705 irreducible k-points): 19 s on 4 vCPUs (AMD EPYC).", "Together these used 33 vCPU-minutes."]}}